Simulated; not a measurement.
{"formula": "Mg14NbZn", "space_group": "P-6m2", "property": "Bader charges", "method": {"name": "r²SCAN, with Bader's analysis of an all-electron density by linearised augmented plane waves (LAPW), on the structure that was relaxed by PAW", "program": "The DFT code, after a first analysis in the DFT code", "known_error": "LAPW is used since a first analysis by PAW showed a very flat density between the atoms. There a small change of the density can create, remove or multiply the electrons outside the atoms, and the DFT code warns that even a small error or strain can change an atom's charge by over 1 e. We give no figure for LAPW's own error, and these values are for one functional, one volume and one k-mesh, and for its default basis. A larger basis can still change or remove a faint maximum."}, "notes": ["Sites are numbered by element in the order of the structure's list, and are given only where an element's atoms differ by 0.05 e or more.", "A range is over the atoms of one site, which the magnetic order or its distortion makes unlike.", "A Bader charge is not an oxidation state: in a salt it's usually smaller, and in an alloy it also counts how the atoms share the space.", "Our own script averages the atoms' charges, and gives any maximum of the density on a bond between two like atoms of a non-metal or metalloid to those atoms.", "Electrons between the atoms, as in an electride, count as an atom's unless the density has a maximum there.", "The remaining notes are on the crystal's structure and ground state.", "A non-collinear magnetic order, of which none was calculated, may be lower."], "caution": "The crystal's structure or ground state is in some doubt; see the notes after the results.", "structure": {"cell": {"a": 6.274, "c": 10.003}, "sites": [["Mg", "2g", 0, 0, 0.2456], ["Mg", "3j", 0.8307, 0.1693, 0], ["Mg", "3k", 0.8345, 0.1655, 0.5], ["Mg", "6n", 0.4938, 0.5062, 0.2508], ["Nb", "1c", "1/3", "2/3", 0], ["Zn", "1d", "1/3", "2/3", 0.5]], "relaxed_in": "r²SCAN", "starting_structure": "a calculated one from the Alexandria database"}, "values": {"mean_charges_e": {"Mg": 0.64, "Nb": -6.41, "Zn": -2.39}, "charges_of_unlike_sites_e": {"Mg1": -0.51, "Mg2": 1.04, "Mg3": {"from": 0.05, "to": 0.23}, "Mg4": 1.06}, "mean_basin_volumes_Å3": {"Mg": 15.5, "Nb": 81.1, "Zn": 41.3}, "electrons_outside_the_atoms_per_formula_unit": 0.19}, "ground_state": {"method": "r²SCAN", "program": "dft", "energy_above_hull_meV_per_atom": 89, "magnetic_order": "antiferromagnetic"}, "notes_on_the_results": {"notes": ["The density has maxima away from the nuclei, whose 0.19 electrons per formula unit belong to no atom.", "Those maxima are faint: on the way to a nearby nucleus the density falls by at most 0.067%. The charges of a formula unit's atoms add up to the electrons outside the atoms, and so depend on them too.", "No other run in this record confirms LAPW's figures.", "The LAPW run was spin-polarised, and its cell of 32 atoms ended with an absolute magnetisation of 5.77 μB, for the first analysis's 5.69.", "The remaining notes are on the crystal's structure and ground state.", "Only some starts reach its moments, and DFT often gives such a metal moments that the real one lacks, so this one's may not be real.", "In its magnetic order, a distortion shifts atoms by up to 0.01 Å, which is averaged out in the structure that is given."]}, "run_times": {"this_property": ["r²SCAN single point with Bader charges (32 atoms, 324 k-points, spin-polarised): 6.7 min on 16 vCPUs (Intel Xeon).", "r²SCAN all-electron LAPW single point with Bader charges (32 atoms, 324 k-points, spin-polarised): 10 min on 16 vCPUs (Intel Xeon).", "Together these used 4.5 vCPU-hours."]}}